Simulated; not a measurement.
{"series": "Ions by the loss of CH2SiMe3 from MMe2(CH2SiMe3), in the gas", "what_changes": "the central atom, M", "about": "These values are gathered from the members' own records, and the series may have further members that aren't given here. A pair of members is compared in the methods that have both. The methods disagree on it if two put it in opposite orders, each by more than any stated margin, and it's otherwise too close to tell if one is within that margin. Signs are counted likewise. A percentage is null where the mean size is within the margin. Agreement between methods doesn't show that they're right.", "quantities": [{"quantity": "the threshold at 0 K of dissociative attachment, with the electron on what is lost, in eV", "methods_and_checks": ["A threshold is the least energy that an electron has to bring for the parts at rest, with no barrier or resonance calculated, and a negative one means that the step gives out energy. Single points in PySCF, in a triple-zeta basis with diffuse functions (quadruple zeta for CCSD(T)), on ωB97X-D3(BJ) structures, with a shared spin–orbit shift and, unless the value is vertical, zero-point energy. A member may never have been made. Each ion has the lowest form that any start reached. Other isomers weren't searched for, and may lie lower. Thresholds of attachment aren't checked against measurements."], "members": [{"member": "e⁻ + BMe2(CH2SiMe3) → BMe2 + CH2SiMe3⁻", "ωB97M-V": 3.7, "PBE0-D3(BJ)": 3.65, "r²SCAN-D4": 3.48, "B2GP-PLYP-D3(BJ)": 3.64, "CCSD(T)": 3.6}, {"member": "e⁻ + AlMe2(CH2SiMe3) → AlMe2 + CH2SiMe3⁻", "ωB97M-V": 2.84, "PBE0-D3(BJ)": 2.74, "r²SCAN-D4": 2.65, "B2GP-PLYP-D3(BJ)": 2.77, "CCSD(T)": 2.71}, {"member": "e⁻ + GaMe2(CH2SiMe3) → GaMe2 + CH2SiMe3⁻", "ωB97M-V": 2.43, "PBE0-D3(BJ)": 2.48, "r²SCAN-D4": 2.38, "B2GP-PLYP-D3(BJ)": 2.53}, {"member": "e⁻ + InMe2(CH2SiMe3) → InMe2 + CH2SiMe3⁻", "ωB97M-V": 1.94, "PBE0-D3(BJ)": 1.94, "r²SCAN-D4": 1.81, "B2GP-PLYP-D3(BJ)": 1.99}], "agreement": {"margin": 0.05, "all methods": {"on_each_member's_sign": {"agree": 4, "disagree": 0}, "on_each_pair's_order": {"agree": 6, "disagree": 0}}, "PBE0-D3(BJ) against ωB97M-V": {"on_each_member's_sign": {"agree": 4, "disagree": 0}, "on_each_pair's_order": {"agree": 6, "disagree": 0}, "mean_difference": -0.025, "mean_absolute_difference_as_percent_of_the_mean_size": 1.8, "mean_absolute_difference_in_changes_between_members_as_percent_of_their_mean_size": 8.8}, "r²SCAN-D4 against ωB97M-V": {"on_each_member's_sign": {"agree": 4, "disagree": 0}, "on_each_pair's_order": {"agree": 6, "disagree": 0}, "mean_difference": -0.148, "mean_absolute_difference_as_percent_of_the_mean_size": 5.4, "mean_absolute_difference_in_changes_between_members_as_percent_of_their_mean_size": 10.0}, "B2GP-PLYP-D3(BJ) against ωB97M-V": {"on_each_member's_sign": {"agree": 4, "disagree": 0}, "on_each_pair's_order": {"agree": 6, "disagree": 0}, "mean_difference": 0.005, "mean_absolute_difference_as_percent_of_the_mean_size": 2.6, "mean_absolute_difference_in_changes_between_members_as_percent_of_their_mean_size": 10.9}, "CCSD(T) against ωB97M-V": {"on_each_member's_sign": {"agree": 2, "disagree": 0}, "on_each_pair's_order": {"agree": 1, "disagree": 0}, "mean_difference": -0.115, "mean_absolute_difference_as_percent_of_the_mean_size": 3.5, "mean_absolute_difference_in_changes_between_members_as_percent_of_their_mean_size": 3.5}}}, {"quantity": "the threshold at 0 K of dissociative ionisation, in eV", "methods_and_checks": ["A threshold is the least energy that an electron has to bring for the parts at rest, with no barrier or resonance calculated, and a negative one means that the step gives out energy. Single points in PySCF, in a triple-zeta basis with diffuse functions (quadruple zeta for CCSD(T)), on ωB97X-D3(BJ) structures, with a shared spin–orbit shift and, unless the value is vertical, zero-point energy. A member may never have been made. Each ion has the lowest form that any start reached. Other isomers weren't searched for, and may lie lower. The check that follows covers only the members that are marked as within it. On 16 measured thresholds of dissociative ionisation (of halomethanes, three hydrides and three carbonyls), ωB97M-V is off by a mean of 0.25 eV (2.1%), which passes the limit of 3% that was set beforehand, as do its trends."], "members": [{"member": "e⁻ + BMe2(CH2SiMe3) → BMe2⁺ + CH2SiMe3 + 2 e⁻", "ωB97M-V": 10.44, "PBE0-D3(BJ)": 10.45, "r²SCAN-D4": 10.27, "B2GP-PLYP-D3(BJ)": 10.42, "CCSD(T)": 10.58}, {"member": "e⁻ + AlMe2(CH2SiMe3) → AlMe2⁺ + CH2SiMe3 + 2 e⁻", "ωB97M-V": 9.71, "PBE0-D3(BJ)": 9.66, "r²SCAN-D4": 9.6, "B2GP-PLYP-D3(BJ)": 9.66, "CCSD(T)": 9.79}, {"member": "e⁻ + GaMe2(CH2SiMe3) → GaMe2⁺ + CH2SiMe3 + 2 e⁻", "ωB97M-V": 9.19, "PBE0-D3(BJ)": 9.11, "r²SCAN-D4": 9.07, "B2GP-PLYP-D3(BJ)": 9.19}, {"member": "e⁻ + InMe2(CH2SiMe3) → InMe2⁺ + CH2SiMe3 + 2 e⁻", "ωB97M-V": 8.63, "PBE0-D3(BJ)": 8.47, "r²SCAN-D4": 8.39, "B2GP-PLYP-D3(BJ)": 8.57}], "agreement": {"margin": 0.05, "all methods": {"on_each_member's_sign": {"agree": 4, "disagree": 0}, "on_each_pair's_order": {"agree": 6, "disagree": 0}}, "PBE0-D3(BJ) against ωB97M-V": {"on_each_member's_sign": {"agree": 4, "disagree": 0}, "on_each_pair's_order": {"agree": 6, "disagree": 0}, "mean_difference": -0.07, "mean_absolute_difference_as_percent_of_the_mean_size": 0.8, "mean_absolute_difference_in_changes_between_members_as_percent_of_their_mean_size": 9.1}, "r²SCAN-D4 against ωB97M-V": {"on_each_member's_sign": {"agree": 4, "disagree": 0}, "on_each_pair's_order": {"agree": 6, "disagree": 0}, "mean_difference": -0.16, "mean_absolute_difference_as_percent_of_the_mean_size": 1.7, "mean_absolute_difference_in_changes_between_members_as_percent_of_their_mean_size": 7.4}, "B2GP-PLYP-D3(BJ) against ωB97M-V": {"on_each_member's_sign": {"agree": 4, "disagree": 0}, "on_each_pair's_order": {"agree": 6, "disagree": 0}, "mean_difference": -0.0325, "mean_absolute_difference_as_percent_of_the_mean_size": 0.3, "mean_absolute_difference_in_changes_between_members_as_percent_of_their_mean_size": 3.5}, "CCSD(T) against ωB97M-V": {"on_each_member's_sign": {"agree": 2, "disagree": 0}, "on_each_pair's_order": {"agree": 1, "disagree": 0}, "mean_difference": 0.11, "mean_absolute_difference_as_percent_of_the_mean_size": 1.1, "mean_absolute_difference_in_changes_between_members_as_percent_of_their_mean_size": 8.2}}}, {"quantity": "the threshold at 0 K of dissociative attachment, with the electron on what remains, in eV", "methods_and_checks": ["A threshold is the least energy that an electron has to bring for the parts at rest, with no barrier or resonance calculated, and a negative one means that the step gives out energy. Single points in PySCF, in a triple-zeta basis with diffuse functions (quadruple zeta for CCSD(T)), on ωB97X-D3(BJ) structures, with a shared spin–orbit shift and, unless the value is vertical, zero-point energy. A member may never have been made. Each ion has the lowest form that any start reached. Other isomers weren't searched for, and may lie lower. Thresholds of attachment aren't checked against measurements."], "members": [{"member": "e⁻ + BMe2(CH2SiMe3) → BMe2⁻ + CH2SiMe3", "ωB97M-V": 4.52, "PBE0-D3(BJ)": 4.49, "r²SCAN-D4": 4.31, "B2GP-PLYP-D3(BJ)": 4.47, "CCSD(T)": 4.34}, {"member": "e⁻ + AlMe2(CH2SiMe3) → AlMe2⁻ + CH2SiMe3", "ωB97M-V": 2.79, "PBE0-D3(BJ)": 2.69, "r²SCAN-D4": 2.62, "B2GP-PLYP-D3(BJ)": 2.75, "CCSD(T)": 2.64}, {"member": "e⁻ + GaMe2(CH2SiMe3) → GaMe2⁻ + CH2SiMe3", "ωB97M-V": 2.33, "PBE0-D3(BJ)": 2.31, "r²SCAN-D4": 2.18, "B2GP-PLYP-D3(BJ)": 2.38}, {"member": "e⁻ + InMe2(CH2SiMe3) → InMe2⁻ + CH2SiMe3", "ωB97M-V": 1.58, "PBE0-D3(BJ)": 1.51, "r²SCAN-D4": 1.33, "B2GP-PLYP-D3(BJ)": 1.55}], "agreement": {"margin": 0.05, "all methods": {"on_each_member's_sign": {"agree": 4, "disagree": 0}, "on_each_pair's_order": {"agree": 6, "disagree": 0}}, "PBE0-D3(BJ) against ωB97M-V": {"on_each_member's_sign": {"agree": 4, "disagree": 0}, "on_each_pair's_order": {"agree": 6, "disagree": 0}, "mean_difference": -0.055, "mean_absolute_difference_as_percent_of_the_mean_size": 2.0, "mean_absolute_difference_in_changes_between_members_as_percent_of_their_mean_size": 3.0}, "r²SCAN-D4 against ωB97M-V": {"on_each_member's_sign": {"agree": 4, "disagree": 0}, "on_each_pair's_order": {"agree": 6, "disagree": 0}, "mean_difference": -0.195, "mean_absolute_difference_as_percent_of_the_mean_size": 7.0, "mean_absolute_difference_in_changes_between_members_as_percent_of_their_mean_size": 3.7}, "B2GP-PLYP-D3(BJ) against ωB97M-V": {"on_each_member's_sign": {"agree": 4, "disagree": 0}, "on_each_pair's_order": {"agree": 6, "disagree": 0}, "mean_difference": -0.0175, "mean_absolute_difference_as_percent_of_the_mean_size": 1.5, "mean_absolute_difference_in_changes_between_members_as_percent_of_their_mean_size": 3.3}, "CCSD(T) against ωB97M-V": {"on_each_member's_sign": {"agree": 2, "disagree": 0}, "on_each_pair's_order": {"agree": 1, "disagree": 0}, "mean_difference": -0.165, "mean_absolute_difference_as_percent_of_the_mean_size": 4.5, "mean_absolute_difference_in_changes_between_members_as_percent_of_their_mean_size": 1.7}}}]}